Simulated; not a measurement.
{"formula": "Cu2HgSiSe2S2", "space_group": "C2", "property": "dielectric response", "method": {"name": "r²SCAN perturbation theory, at 0 K", "program": "dft"}, "notes": ["In our tests on crystals that have gaps under 1.5 eV and no Pb or Bi, the electronic permittivity was up to 40% off.", "Our six compounds of Cu had electronic permittivities 15 to 38% too high.", "The indices and the reflectance, at normal incidence, hold well below the gap and above the vibrations, and the polarisability is by Clausius and Mossotti's relation. A single permittivity is a mean over directions, and the single index and the reflectance follow from the mean electronic permittivity. The principal indices are listed lowest first, and the birefringence is their spread.", "Tensors have x along a and y in the plane of a and b, and a Born tensor is that of the atom at its site's listed position, with a row for each direction of the field.", "The listed frequencies are harmonic, at Γ and transverse, with each degenerate set given once. Stability away from Γ wasn't calculated.", "The static permittivity is for a cell that keeps its shape, so it leaves out any part from a piezoelectric strain.", "The values leave out spin–orbit coupling.", "The remaining notes are on the crystal's structure and ground state.", "r²SCAN puts Cu's and Ag's filled d levels too high, so such a compound's gap is typically 0.6 to 1.1 eV too narrow, and can close."], "caution": "Some of these results are doubtful; see the notes after them.", "values": {"static_permittivity": 14.6, "electronic_permittivity": 9.63, "ionic_permittivity": 4.93, "refractive_index": 3.1, "principal_refractive_indices": [3.005, 3.148, 3.153], "birefringence": 0.148, "reflectance_below_the_gap": 0.263, "electronic_polarisability_Å3_per_formula_unit": 29.5, "static_permittivity_tensor": [[12.4, 0, -1.3], [0, 16.0, 0], [-1.3, 0, 15.3]], "electronic_permittivity_tensor": [[9.07, 0, -0.17], [0, 9.94, 0], [-0.17, 0, 9.87]], "born_charges_e": [{"site": "Cu", "mean": 0.91, "tensor": [[0.82, 0.22, 0], [0.1, 0.92, 0.15], [-0.04, 0.01, 0.99]]}, {"site": "Hg", "mean": 2.78, "tensor": [[2.35, 0, -0.4], [0, 3.13, 0], [-0.52, 0, 2.85]]}, {"site": "Si", "mean": 2.85, "tensor": [[2.64, 0, -0.31], [0, 3.02, 0], [-0.22, 0, 2.9]]}, {"site": "Se", "mean": -1.74, "tensor": [[-1.41, -0.42, 0.18], [-0.18, -1.84, 0.87], [-0.05, 0.8, -1.97]]}, {"site": "S", "mean": -1.99, "tensor": [[-1.91, -0.58, 0.18], [-0.87, -2.16, 0.85], [0.46, 0.89, -1.9]]}], "infrared_active_frequencies_cm-1": [39, 40, 53, 73, 107, 108, 130, 140, 147, 178, 179, 187, 215, 254, 258, 273, 280, 301, 394, 435, 483], "permittivity_that_each_adds": [0.7, 0.69, 0.32, 0.12, 0.04, 0.09, 0.47, 0.69, 0.61, 0.0, 0.02, 0.01, 0.01, 0.2, 0.07, 0.02, 0.0, 0.05, 0.3, 0.32, 0.22], "other_optical_frequencies_cm-1": [], "highest_polar_longitudinal_frequency_cm-1": 501}, "structure": {"cell": {"a": 11.9, "b": 5.605, "c": 5.613, "beta": 117.3}, "sites": [["Cu", "4c", 0.2502, 0, 0.2799], ["Hg", "2a", 0, 0.506, 0], ["Si", "2b", 0, 0.0208, 0.5], ["Se", "4c", 0.1362, 0.79, 0.8533], ["S", "4c", 0.1277, 0.2273, 0.4072]], "relaxed_in": "r²SCAN", "starting_structure": "a calculated one from the Open Quantum Materials Database"}, "ground_state": {"method": "r²SCAN", "program": "dft", "energy_above_hull_meV_per_atom": 21, "magnetic_order": "none"}, "notes_on_the_results": {"notes": ["The k-mesh may be coarse for the vibrations. It wasn't refined further, since a small error in their forces would change the static permittivity by under 4%.", "The least direct gap is only 0.44 eV in r²SCAN, whose gaps are usually too narrow, so the electronic permittivity and the figures that follow from it may be too large. In our tests r²SCAN's ε∞ was 7% above measurement in GaAs, but 29% in Cu₂O, whose band edge has d states.", "Of the 4.93 that the ions add to the mean permittivity, 0.70 comes from the vibration at 39 cm⁻¹ (kinetic energy 50% Hg, 28% Cu and 17% Se), 0.69 from that at 40 cm⁻¹ (47% Hg, 30% Cu and 17% Se) and 0.69 from that at 140 cm⁻¹ (40% Se, 35% Cu and 14% Hg). The polar vibrations' mean frequency, weighted by what each adds and taken over inverse squares, is 66 cm⁻¹.", "The lowest optical vibration's kinetic energy is 50% Hg, 28% Cu and 17% Se, and the highest one's 63% Si and 37% S."], "on_the_method": {"known_error": "In our tests against measurements, in r²SCAN, electronic permittivities over 5, in transition metals' compounds, were typically 16% too high (12 crystals), and static ones under 20 in those compounds were 13% off (10, mostly measured at room temperature)."}}, "run_times": {"this_property": ["r²SCAN DFPT Γ-point phonons, permittivity and Born charges with their ground state (8 atoms, 240 k-points, further k-points of its own for the field's response): 2.7 min on 16 vCPUs (AMD EPYC)."]}}